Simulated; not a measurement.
{"material": "amorphous Ti₀.₉Ba₀.₁O₁.₉ on GaN", "family": "amorphous insulators on GaN and silicon carbide", "design": {"channel": "GaN", "host": "Ti", "guest": "Ba", "share": 0.1, "nitrogen": 0}, "what": "one periodic stack of amorphous Ti₀.₉Ba₀.₁O₁.₉ and GaN(0001), with two interfaces", "formula": "Ba4Ga120Ti34H18N120O81", "method": "Quenched from the melt with the learned potential PET-MAD, and partly relaxed in r²SCAN with the channel's inner planes held. The barriers use this stack's line-up, HSE06 edges for the channel, and dielectric-dependent PBE0 edges for the vibrating glass. The channel is two mirrored halves, whose backs are capped with hydrogen and face each other across a gap.", "check_against_measurements": {"summary": "Barriers for holes were compared with 18 photoemission values from three groups, mostly of simple oxides on GaN. A change of insulator within one group's values was 0.63 eV off, against 1.03 eV for predicting no change, but among the metal oxides alone it was hardly better than predicting no change. Barriers for electrons failed the same check (1.6 eV off, no better than no change), and oxynitrides, the interface's own dipole and the other properties are unchecked.", "properties": {"barrier for holes": {"bar": "missed, with an error in a change of 0.63 eV, where 0.5 was allowed and predicting no change gives 1.03", "least_change_taken_as_resolved": "0.65 eV"}}, "failed": {"barrier for electrons": "an error in a change of 1.63 eV, against a bar of 0.50 and 1.60 for predicting no change"}}, "known_limit": "Against 12 measured cases on GaN and SiC, ten of this method's conduction edges were within about 0.8 eV, as often high as low. MgO's was about 3 eV too low, and that of an oxide of Al and Ti 1.5 eV too high. So a change in the barrier for electrons between insulators was no better than predicting none.", "caveats": ["By our own rule, a cell is partly crystallised if its cations' strongest Bragg peak is over half a perfect crystal's. Glassy ones have 0.15 to 0.4 of it, and some lie between.", "The hybrid's gaps of these glasses can miss those of real films by about 2 eV either way. Silica's is 9.9 eV against a measured 8.9 (Afanas'ev and Stesmans, 2000), and MgO's barriers on GaN are 2.3 eV for holes and 0.1 for electrons, against a measured 1.2 and 2.8 (Supardan and colleagues, 2019)."], "against_photoemission": "This very pair wasn't compared. In the check's TiO₂ on GaN, the insulator's conduction edge over the channel's valence edge is 0.53 eV above one group's measured value, and the barrier for holes is 0.34 eV above one group's measured value. This design may miss by another amount.", "quench_ps": 13.8, "partly_crystallised": false, "strongest_bragg_peak_of_the_cations": 0.32, "barriers_ev": {"electrons": 0.853, "holes": 0.835}, "r2scan_gap_at_one_k_point_ev": 2.425, "largest_force_left_ev_angstrom": 0.078, "structure_from_learned_potential": {"lattice_angstrom": [[9.567, 5.524, 0.0], [-9.567, 5.524, 0.0], [0.0, 0.0, 46.596]], "sites_fractional": [["Ga", 0.9974, 0.5016, 0.6046], ["Ga", 0.1666, 0.8346, 0.6006], ["Ga", 0.0095, 0.0059, 0.6006], ["Ga", 0.1694, 0.3344, 0.6024], ["Ga", 0.3331, 0.664, 0.6001], ["Ga", 0.3388, 0.1721, 0.6032], ["Ga", 0.5, 0.5026, 0.5977], ["Ga", 0.6674, 0.8308, 0.6021], ["Ga", 0.4976, 0.9966, 0.6026], ["Ga", 0.6692, 0.3407, 0.6031], ["Ga", 0.8393, 0.6721, 0.6006], ["Ga", 0.8356, 0.1628, 0.6077], ["N", 0.1648, 0.665, 0.5883], ["N", 0.3351, 0.0034, 0.5886], ["N", 0.1738, 0.1726, 0.5874], ["N", 0.3315, 0.5, 0.5865], ["N", 0.5016, 0.833, 0.5881], ["N", 0.5033, 0.3352, 0.5874], ["N", 0.6707, 0.6681, 0.5873], ["N", 0.8362, 0.0006, 0.5899], ["N", 0.6691, 0.1679, 0.5921], ["N", 0.8341, 0.502, 0.5879], ["N", 0.0042, 0.8378, 0.5866], ["N", 0.9976, 0.3318, 0.5911], ["Ga", 0.1654, 0.6657, 0.5465], ["Ga", 0.3336, 0.001, 0.5466], ["Ga", 0.1683, 0.1679, 0.5462], ["Ga", 0.3321, 0.4995, 0.5453], ["Ga", 0.5004, 0.8334, 0.5463], ["Ga", 0.5004, 0.3325, 0.5461], ["Ga", 0.668, 0.6675, 0.5458], ["Ga", 0.8338, 0.0008, 0.5473], ["Ga", 0.6679, 0.1671, 0.548], ["Ga", 0.8335, 0.5, 0.5465], ["Ga", 0.0006, 0.834, 0.5456], ["Ga", 0.999, 0.3328, 0.548], ["N", 0.0, 0.5, 0.5327], ["N", 0.1667, 0.8333, 0.5327], ["N", 0.0, 0.0, 0.5327], ["N", 0.1667, 0.3333, 0.5327], ["N", 0.3333, 0.6667, 0.5327], ["N", 0.3333, 0.1667, 0.5327], ["N", 0.5, 0.5, 0.5327], ["N", 0.6667, 0.8333, 0.5327], ["N", 0.5, 0.0, 0.5327], ["N", 0.6667, 0.3333, 0.5327], ["N", 0.8333, 0.6667, 0.5327], ["N", 0.8333, 0.1667, 0.5327], ["Ga", 0.0, 0.5, 0.4907], ["Ga", 0.1667, 0.8333, 0.4907], ["Ga", 0.0, 0.0, 0.4907], ["Ga", 0.1667, 0.3333, 0.4907], ["Ga", 0.3333, 0.6667, 0.4907], ["Ga", 0.3333, 0.1667, 0.4907], ["Ga", 0.5, 0.5, 0.4907], ["Ga", 0.6667, 0.8333, 0.4907], ["Ga", 0.5, 0.0, 0.4907], ["Ga", 0.6667, 0.3333, 0.4907], ["Ga", 0.8333, 0.6667, 0.4907], ["Ga", 0.8333, 0.1667, 0.4907], ["N", 0.1667, 0.6667, 0.4769], ["N", 0.3333, 1.0, 0.4769], ["N", 0.1667, 0.1667, 0.4769], ["N", 0.3333, 0.5, 0.4769], ["N", 0.5, 0.8333, 0.4769], ["N", 0.5, 0.3333, 0.4769], ["N", 0.6667, 0.6667, 0.4769], ["N", 0.8333, 1.0, 0.4769], ["N", 0.6667, 0.1667, 0.4769], ["N", 0.8333, 0.5, 0.4769], ["N", 0.0, 0.8333, 0.4769], ["N", 1.0, 0.3333, 0.4769], ["Ga", 0.1667, 0.6667, 0.4349], ["Ga", 0.3333, 1.0, 0.4349], ["Ga", 0.1667, 0.1667, 0.4349], ["Ga", 0.3333, 0.5, 0.4349], ["Ga", 0.5, 0.8333, 0.4349], ["Ga", 0.5, 0.3333, 0.4349], ["Ga", 0.6667, 0.6667, 0.4349], ["Ga", 0.8333, 1.0, 0.4349], ["Ga", 0.6667, 0.1667, 0.4349], ["Ga", 0.8333, 0.5, 0.4349], ["Ga", 0.0, 0.8333, 0.4349], ["Ga", 1.0, 0.3333, 0.4349], ["N", 0.0, 0.5, 0.4212], ["N", 0.1667, 0.8333, 0.4212], ["N", 0.0, 0.0, 0.4212], ["N", 0.1667, 0.3333, 0.4212], ["N", 0.3333, 0.6667, 0.4212], ["N", 0.3333, 0.1667, 0.4212], ["N", 0.5, 0.5, 0.4212], ["N", 0.6667, 0.8333, 0.4212], ["N", 0.5, 0.0, 0.4212], ["N", 0.6667, 0.3333, 0.4212], ["N", 0.8333, 0.6667, 0.4212], ["N", 0.8333, 0.1667, 0.4212], ["Ga", 0.0, 0.5, 0.3792], ["Ga", 0.1667, 0.8333, 0.3792], ["Ga", 0.0, 0.0, 0.3792], ["Ga", 0.1667, 0.3333, 0.3792], ["Ga", 0.3333, 0.6667, 0.3792], ["Ga", 0.3333, 0.1667, 0.3792], ["Ga", 0.5, 0.5, 0.3792], ["Ga", 0.6667, 0.8333, 0.3792], ["Ga", 0.5, 0.0, 0.3792], ["Ga", 0.6667, 0.3333, 0.3792], ["Ga", 0.8333, 0.6667, 0.3792], ["Ga", 0.8333, 0.1667, 0.3792], ["N", 0.1667, 0.6667, 0.3655], ["N", 0.3333, 1.0, 0.3655], ["N", 0.1667, 0.1667, 0.3655], ["N", 0.3333, 0.5, 0.3655], ["N", 0.5, 0.8333, 0.3655], ["N", 0.5, 0.3333, 0.3655], ["N", 0.6667, 0.6667, 0.3655], ["N", 0.8333, 1.0, 0.3655], ["N", 0.6667, 0.1667, 0.3655], ["N", 0.8333, 0.5, 0.3655], ["N", 0.0, 0.8333, 0.3655], ["N", 1.0, 0.3333, 0.3655], ["H", 0.3333, 1.0, 0.3436], ["H", 0.1667, 0.1667, 0.3436], ["H", 0.3333, 0.5, 0.3436], ["H", 0.5, 0.8333, 0.3436], ["H", 0.6667, 0.6667, 0.3436], ["H", 0.6667, 0.1667, 0.3436], ["H", 0.8333, 0.5, 0.3436], ["H", 0.0, 0.8333, 0.3436], ["H", 1.0, 0.3333, 0.3436], ["Ga", 0.9969, 0.5009, 0.9986], ["Ga", 0.1679, 0.8404, 0.9993], ["Ga", 0.9946, 0.0004, 0.003], ["Ga", 0.1615, 0.3324, 0.0002], ["Ga", 0.3263, 0.6599, 0.9988], ["Ga", 0.3346, 0.171, 0.0007], ["Ga", 0.4991, 0.5015, 0.0031], ["Ga", 0.6639, 0.8345, 0.0004], ["Ga", 0.4982, 0.0015, 0.9984], ["Ga", 0.6651, 0.336, 1.0], ["Ga", 0.8361, 0.6697, 0.9986], ["Ga", 0.8331, 0.1685, 0.9999], ["N", 0.1632, 0.6703, 0.0123], ["N", 0.3346, 0.0029, 0.0134], ["N", 0.1658, 0.1672, 0.0137], ["N", 0.329, 0.4976, 0.0146], ["N", 0.4922, 0.8309, 0.0126], ["N", 0.5004, 0.3338, 0.0151], ["N", 0.6707, 0.6711, 0.0133], ["N", 0.8284, 0.001, 0.0151], ["N", 0.6643, 0.1674, 0.0127], ["N", 0.8327, 0.5027, 0.0132], ["N", 0.9999, 0.8344, 0.014], ["N", 0.9961, 0.336, 0.0142], ["Ga", 0.1661, 0.6671, 0.0549], ["Ga", 0.3338, 0.0002, 0.0554], ["Ga", 0.1673, 0.1674, 0.0558], ["Ga", 0.3323, 0.4998, 0.056], ["Ga", 0.4983, 0.8329, 0.055], ["Ga", 0.5004, 0.333, 0.0563], ["Ga", 0.6684, 0.668, 0.0556], ["Ga", 0.8322, 0.0003, 0.0563], ["Ga", 0.6663, 0.1666, 0.0551], ["Ga", 0.8337, 0.5006, 0.0552], ["Ga", 0.0001, 0.8327, 0.0558], ["Ga", 0.9993, 0.3338, 0.0557], ["N", 0.0, 0.5, 0.0695], ["N", 0.1667, 0.8333, 0.0695], ["N", 0.0, 0.0, 0.0695], ["N", 0.1667, 0.3333, 0.0695], ["N", 0.3333, 0.6667, 0.0695], ["N", 0.3333, 0.1667, 0.0695], ["N", 0.5, 0.5, 0.0695], ["N", 0.6667, 0.8333, 0.0695], ["N", 0.5, 0.0, 0.0695], ["N", 0.6667, 0.3333, 0.0695], ["N", 0.8333, 0.6667, 0.0695], ["N", 0.8333, 0.1667, 0.0695], ["Ga", 0.0, 0.5, 0.1115], ["Ga", 0.1667, 0.8333, 0.1115], ["Ga", 0.0, 0.0, 0.1115], ["Ga", 0.1667, 0.3333, 0.1115], ["Ga", 0.3333, 0.6667, 0.1115], ["Ga", 0.3333, 0.1667, 0.1115], ["Ga", 0.5, 0.5, 0.1115], ["Ga", 0.6667, 0.8333, 0.1115], ["Ga", 0.5, 0.0, 0.1115], ["Ga", 0.6667, 0.3333, 0.1115], ["Ga", 0.8333, 0.6667, 0.1115], ["Ga", 0.8333, 0.1667, 0.1115], ["N", 0.1667, 0.6667, 0.1252], ["N", 0.3333, 1.0, 0.1252], ["N", 0.1667, 0.1667, 0.1252], ["N", 0.3333, 0.5, 0.1252], ["N", 0.5, 0.8333, 0.1252], ["N", 0.5, 0.3333, 0.1252], ["N", 0.6667, 0.6667, 0.1252], ["N", 0.8333, 1.0, 0.1252], ["N", 0.6667, 0.1667, 0.1252], ["N", 0.8333, 0.5, 0.1252], ["N", 0.0, 0.8333, 0.1252], ["N", 1.0, 0.3333, 0.1252], ["Ga", 0.1667, 0.6667, 0.1672], ["Ga", 0.3333, 1.0, 0.1672], ["Ga", 0.1667, 0.1667, 0.1672], ["Ga", 0.3333, 0.5, 0.1672], ["Ga", 0.5, 0.8333, 0.1672], ["Ga", 0.5, 0.3333, 0.1672], ["Ga", 0.6667, 0.6667, 0.1672], ["Ga", 0.8333, 1.0, 0.1672], ["Ga", 0.6667, 0.1667, 0.1672], ["Ga", 0.8333, 0.5, 0.1672], ["Ga", 0.0, 0.8333, 0.1672], ["Ga", 1.0, 0.3333, 0.1672], ["N", 0.0, 0.5, 0.181], ["N", 0.1667, 0.8333, 0.181], ["N", 0.0, 0.0, 0.181], ["N", 0.1667, 0.3333, 0.181], ["N", 0.3333, 0.6667, 0.181], ["N", 0.3333, 0.1667, 0.181], ["N", 0.5, 0.5, 0.181], ["N", 0.6667, 0.8333, 0.181], ["N", 0.5, 0.0, 0.181], ["N", 0.6667, 0.3333, 0.181], ["N", 0.8333, 0.6667, 0.181], ["N", 0.8333, 0.1667, 0.181], ["Ga", 0.0, 0.5, 0.223], ["Ga", 0.1667, 0.8333, 0.223], ["Ga", 0.0, 0.0, 0.223], ["Ga", 0.1667, 0.3333, 0.223], ["Ga", 0.3333, 0.6667, 0.223], ["Ga", 0.3333, 0.1667, 0.223], ["Ga", 0.5, 0.5, 0.223], ["Ga", 0.6667, 0.8333, 0.223], ["Ga", 0.5, 0.0, 0.223], ["Ga", 0.6667, 0.3333, 0.223], ["Ga", 0.8333, 0.6667, 0.223], ["Ga", 0.8333, 0.1667, 0.223], ["N", 0.1667, 0.6667, 0.2367], ["N", 0.3333, 1.0, 0.2367], ["N", 0.1667, 0.1667, 0.2367], ["N", 0.3333, 0.5, 0.2367], ["N", 0.5, 0.8333, 0.2367], ["N", 0.5, 0.3333, 0.2367], ["N", 0.6667, 0.6667, 0.2367], ["N", 0.8333, 1.0, 0.2367], ["N", 0.6667, 0.1667, 0.2367], ["N", 0.8333, 0.5, 0.2367], ["N", 0.0, 0.8333, 0.2367], ["N", 1.0, 0.3333, 0.2367], ["H", 0.3333, 1.0, 0.2586], ["H", 0.1667, 0.1667, 0.2586], ["H", 0.3333, 0.5, 0.2586], ["H", 0.5, 0.8333, 0.2586], ["H", 0.6667, 0.6667, 0.2586], ["H", 0.6667, 0.1667, 0.2586], ["H", 0.8333, 0.5, 0.2586], ["H", 0.0, 0.8333, 0.2586], ["H", 1.0, 0.3333, 0.2586], ["O", 0.5404, 0.9441, 0.8444], ["Ti", 0.8454, 0.5315, 0.6668], ["O", 0.1193, 0.0775, 0.7953], ["Ti", 0.2267, 0.3137, 0.889], ["O", 0.2737, 0.7388, 0.848], ["O", 0.6488, 0.7943, 0.6405], ["O", 0.4757, 0.3421, 0.8095], ["O", 0.5156, 0.5825, 0.8356], ["O", 0.9989, 0.7143, 0.6889], ["O", 0.8225, 0.1394, 0.9607], ["O", 0.3718, 0.2077, 0.6423], ["O", 0.8835, 0.6841, 0.9581], ["O", 0.9186, 0.1225, 0.8161], ["O", 0.8239, 0.0286, 0.916], ["Ti", 0.5181, 0.2412, 0.8721], ["O", 0.365, 0.1875, 0.961], ["O", 0.7198, 0.0167, 0.7713], ["Ti", 0.0125, 0.8546, 0.6623], ["O", 0.6725, 0.565, 0.6778], ["Ba", 0.6193, 0.1571, 0.6784], ["O", 0.9608, 0.9779, 0.9638], ["O", 0.04, 0.9365, 0.7383], ["O", 0.2519, 0.4512, 0.864], ["O", 0.9983, 0.4764, 0.8564], ["O", 0.8142, 0.134, 0.7114], ["Ti", 0.6307, 0.3217, 0.8116], ["Ti", 0.6594, 0.9765, 0.7333], ["O", 0.8094, 0.4111, 0.6937], ["O", 0.6256, 0.1996, 0.7828], ["Ti", 0.0784, 0.9271, 0.8214], ["O", 0.881, 0.708, 0.6391], ["O", 0.5221, 0.7951, 0.7402], ["Ti", 0.9198, 0.0686, 0.8534], ["O", 0.3551, 0.3839, 0.9172], ["O", 0.2087, 0.948, 0.8477], ["O", 0.0136, 0.768, 0.8033], ["Ti", 0.2005, 0.1614, 0.6672], ["O", 0.5005, 0.4916, 0.9647], ["O", 0.5586, 0.9168, 0.9068], ["Ti", 0.824, 0.3373, 0.868], ["O", 0.749, 0.9189, 0.8603], ["O", 0.4707, 0.6329, 0.6883], ["O", 0.8211, 0.1234, 0.6475], ["O", 0.7572, 0.7297, 0.7782], ["O", 0.6634, 0.3766, 0.6428], ["O", 0.3225, 0.7999, 0.6941], ["Ti", 0.3875, 0.4083, 0.8323], ["Ti", 0.1651, 0.0954, 0.7564], ["Ba", 0.5473, 0.7597, 0.7958], ["O", 0.9593, 0.9001, 0.8499], ["O", 0.1693, 0.8256, 0.6407], ["Ba", 0.7284, 0.6648, 0.8711], ["O", 0.2514, 0.8732, 0.7427], ["O", 0.9599, 0.657, 0.746], ["O", 0.9569, 0.5006, 0.6427], ["O", 0.1721, 0.5794, 0.9065], ["O", 0.2675, 0.9753, 0.9035], ["O", 0.5005, 0.0148, 0.9569], ["Ti", 0.8665, 0.0592, 0.6807], ["O", 0.7654, 0.2622, 0.8277], ["Ti", 0.5195, 0.4088, 0.6605], ["O", 0.1894, 0.3364, 0.6415], ["Ti", 0.179, 0.5745, 0.8678], ["Ti", 0.3753, 0.0605, 0.9363], ["O", 0.9824, 0.4871, 0.958], ["Ti", 0.8608, 0.6571, 0.7796], ["O", 0.3558, 0.346, 0.6828], ["O", 0.982, 0.807, 0.9038], ["O", 0.2696, 0.5952, 0.9619], ["O", 0.8627, 0.1821, 0.8695], ["O", 0.466, 0.132, 0.8414], ["O", 0.1242, 0.233, 0.7541], ["Ti", 0.0783, 0.8038, 0.7251], ["Ti", 0.1164, 0.9689, 0.8854], ["O", 0.6395, 0.8423, 0.9615], ["Ti", 0.0167, 0.8694, 0.9423], ["Ti", 0.9818, 0.1381, 0.9367], ["Ti", 0.4057, 0.015, 0.7592], ["O", 0.2554, 0.5871, 0.7447], ["O", 0.6752, 0.3927, 0.8563], ["Ti", 0.3617, 0.6766, 0.7171], ["O", 0.0949, 0.0556, 0.9204], ["O", 0.6455, 0.1749, 0.8827], ["Ti", 0.6639, 0.9827, 0.9403], ["O", 0.0533, 0.1659, 0.6863], ["O", 0.3481, 0.1412, 0.7551], ["O", 0.9493, 0.3067, 0.7799], ["O", 0.48, 0.2149, 0.9138], ["O", 0.0695, 0.0223, 0.6384], ["O", 0.8475, 0.4269, 0.9047], ["O", 0.3124, 0.6478, 0.6402], ["Ti", 0.4965, 0.3825, 0.9373], ["O", 0.5411, 0.0479, 0.7314], ["O", 0.7612, 0.4851, 0.7968], ["Ti", 0.1306, 0.4744, 0.9401], ["Ti", 0.3108, 0.8037, 0.6564], ["Ti", 0.6564, 0.0118, 0.8758], ["Ti", 0.3052, 0.4894, 0.6653], ["Ti", 0.3718, 0.9266, 0.8348], ["O", 0.6749, 0.8999, 0.6951], ["Ti", 0.0767, 0.2472, 0.7919], ["O", 0.3833, 0.3068, 0.8662], ["O", 0.872, 0.8801, 0.6786], ["O", 0.4772, 0.5071, 0.6372], ["Ti", 0.6591, 0.7427, 0.6752], ["O", 0.4645, 0.9553, 0.6416], ["O", 0.1059, 0.1357, 0.8694], ["Ba", 0.0018, 0.403, 0.7264], ["O", 0.1087, 0.3044, 0.9622], ["O", 0.2063, 0.5114, 0.691], ["O", 0.6752, 0.3641, 0.9603], ["O", 0.075, 0.2973, 0.9115], ["Ti", 0.8082, 0.4927, 0.9365], ["O", 0.2291, 0.3741, 0.8089], ["O", 0.1786, 0.8946, 0.9595], ["Ti", 0.78, 0.1801, 0.7944], ["O", 0.1751, 0.0048, 0.685], ["O", 0.6651, 0.5098, 0.9183], ["O", 0.3808, 0.9312, 0.796]]}, "structure_after_r2scan": {"lattice_angstrom": [[9.567, 5.524, 0.0], [-9.567, 5.524, 0.0], [0.0, 0.0, 46.596]], "sites_fractional": [["Ga", 0.9956, 0.5003, 0.6044], ["Ga", 0.1651, 0.8333, 0.6006], ["Ga", 0.008, 0.0046, 0.6007], ["Ga", 0.1679, 0.334, 0.6021], ["Ga", 0.3308, 0.664, 0.6008], ["Ga", 0.3376, 0.1717, 0.6029], ["Ga", 0.4987, 0.5027, 0.598], ["Ga", 0.6667, 0.8305, 0.6017], ["Ga", 0.4942, 0.9939, 0.6039], ["Ga", 0.6674, 0.3401, 0.6033], ["Ga", 0.838, 0.6715, 0.6011], ["Ga", 0.8342, 0.162, 0.6073], ["N", 0.1634, 0.6644, 0.5883], ["N", 0.3341, 0.0023, 0.5889], ["N", 0.1724, 0.1718, 0.5875], ["N", 0.3306, 0.5008, 0.5867], ["N", 0.4998, 0.8325, 0.5886], ["N", 0.5022, 0.3357, 0.5875], ["N", 0.6696, 0.6674, 0.5873], ["N", 0.8353, 0.0002, 0.5897], ["N", 0.666, 0.166, 0.5926], ["N", 0.8325, 0.5015, 0.5881], ["N", 0.0029, 0.8368, 0.5868], ["N", 0.9961, 0.3311, 0.5908], ["Ga", 0.1653, 0.6656, 0.5465], ["Ga", 0.3337, 0.0008, 0.5468], ["Ga", 0.1682, 0.1679, 0.5462], ["Ga", 0.332, 0.4998, 0.5455], ["Ga", 0.4999, 0.8334, 0.5466], ["Ga", 0.5004, 0.3328, 0.5461], ["Ga", 0.6679, 0.6673, 0.5458], ["Ga", 0.8339, 0.0008, 0.5472], ["Ga", 0.6671, 0.1666, 0.5482], ["Ga", 0.8333, 0.5001, 0.5466], ["Ga", 0.0004, 0.8338, 0.5457], ["Ga", 0.9988, 0.3328, 0.5479], ["N", 0.0, 0.5, 0.5327], ["N", 0.1667, 0.8333, 0.5327], ["N", 0.0, 0.0, 0.5327], ["N", 0.1667, 0.3333, 0.5327], ["N", 0.3333, 0.6667, 0.5327], ["N", 0.3333, 0.1667, 0.5327], ["N", 0.5, 0.5, 0.5327], ["N", 0.6667, 0.8333, 0.5327], ["N", 0.5, 0.0, 0.5327], ["N", 0.6667, 0.3333, 0.5327], ["N", 0.8333, 0.6667, 0.5327], ["N", 0.8333, 0.1667, 0.5327], ["Ga", 0.0, 0.5, 0.4907], ["Ga", 0.1667, 0.8333, 0.4907], ["Ga", 0.0, 0.0, 0.4907], ["Ga", 0.1667, 0.3333, 0.4907], ["Ga", 0.3333, 0.6667, 0.4907], ["Ga", 0.3333, 0.1667, 0.4907], ["Ga", 0.5, 0.5, 0.4907], ["Ga", 0.6667, 0.8333, 0.4907], ["Ga", 0.5, 0.0, 0.4907], ["Ga", 0.6667, 0.3333, 0.4907], ["Ga", 0.8333, 0.6667, 0.4907], ["Ga", 0.8333, 0.1667, 0.4907], ["N", 0.1667, 0.6667, 0.4769], ["N", 0.3333, 1.0, 0.4769], ["N", 0.1667, 0.1667, 0.4769], ["N", 0.3333, 0.5, 0.4769], ["N", 0.5, 0.8333, 0.4769], ["N", 0.5, 0.3333, 0.4769], ["N", 0.6667, 0.6667, 0.4769], ["N", 0.8333, 1.0, 0.4769], ["N", 0.6667, 0.1667, 0.4769], ["N", 0.8333, 0.5, 0.4769], ["N", 0.0, 0.8333, 0.4769], ["N", 1.0, 0.3333, 0.4769], ["Ga", 0.1667, 0.6667, 0.4349], ["Ga", 0.3333, 1.0, 0.4349], ["Ga", 0.1667, 0.1667, 0.4349], ["Ga", 0.3333, 0.5, 0.4349], ["Ga", 0.5, 0.8333, 0.4349], ["Ga", 0.5, 0.3333, 0.4349], ["Ga", 0.6667, 0.6667, 0.4349], ["Ga", 0.8333, 1.0, 0.4349], ["Ga", 0.6667, 0.1667, 0.4349], ["Ga", 0.8333, 0.5, 0.4349], ["Ga", 0.0, 0.8333, 0.4349], ["Ga", 1.0, 0.3333, 0.4349], ["N", 0.0, 0.5, 0.4212], ["N", 0.1667, 0.8333, 0.4212], ["N", 0.0, 0.0, 0.4212], ["N", 0.1667, 0.3333, 0.4212], ["N", 0.3333, 0.6667, 0.4212], ["N", 0.3333, 0.1667, 0.4212], ["N", 0.5, 0.5, 0.4212], ["N", 0.6667, 0.8333, 0.4212], ["N", 0.5, 0.0, 0.4212], ["N", 0.6667, 0.3333, 0.4212], ["N", 0.8333, 0.6667, 0.4212], ["N", 0.8333, 0.1667, 0.4212], ["Ga", 0.0, 0.5, 0.3792], ["Ga", 0.1667, 0.8333, 0.3792], ["Ga", 0.0, 0.0, 0.3792], ["Ga", 0.1667, 0.3333, 0.3792], ["Ga", 0.3333, 0.6667, 0.3792], ["Ga", 0.3333, 0.1667, 0.3792], ["Ga", 0.5, 0.5, 0.3792], ["Ga", 0.6667, 0.8333, 0.3792], ["Ga", 0.5, 0.0, 0.3792], ["Ga", 0.6667, 0.3333, 0.3792], ["Ga", 0.8333, 0.6667, 0.3792], ["Ga", 0.8333, 0.1667, 0.3792], ["N", 0.1667, 0.6667, 0.3655], ["N", 0.3333, 1.0, 0.3655], ["N", 0.1667, 0.1667, 0.3655], ["N", 0.3333, 0.5, 0.3655], ["N", 0.5, 0.8333, 0.3655], ["N", 0.5, 0.3333, 0.3655], ["N", 0.6667, 0.6667, 0.3655], ["N", 0.8333, 1.0, 0.3655], ["N", 0.6667, 0.1667, 0.3655], ["N", 0.8333, 0.5, 0.3655], ["N", 0.0, 0.8333, 0.3655], ["N", 1.0, 0.3333, 0.3655], ["H", 0.3333, 1.0, 0.3436], ["H", 0.1667, 0.1667, 0.3436], ["H", 0.3333, 0.5, 0.3436], ["H", 0.5, 0.8333, 0.3436], ["H", 0.6667, 0.6667, 0.3436], ["H", 0.6667, 0.1667, 0.3436], ["H", 0.8333, 0.5, 0.3436], ["H", 0.0, 0.8333, 0.3436], ["H", 1.0, 0.3333, 0.3436], ["Ga", 0.9988, 0.4994, 0.9987], ["Ga", 0.1691, 0.8388, 0.9995], ["Ga", 0.9956, 0.998, 0.0026], ["Ga", 0.1628, 0.3302, 0.0001], ["Ga", 0.3279, 0.6584, 0.9991], ["Ga", 0.337, 0.1692, 0.0005], ["Ga", 0.5012, 0.4999, 0.0021], ["Ga", 0.6657, 0.8326, 0.0006], ["Ga", 0.4999, 0.9994, 0.9994], ["Ga", 0.6676, 0.3345, 0.9997], ["Ga", 0.8374, 0.6675, 0.9982], ["Ga", 0.8346, 0.1666, 0.9999], ["N", 0.1649, 0.6687, 0.0124], ["N", 0.336, 0.0015, 0.0137], ["N", 0.1675, 0.1651, 0.0134], ["N", 0.3314, 0.4956, 0.0143], ["N", 0.494, 0.8289, 0.0129], ["N", 0.5025, 0.3327, 0.0148], ["N", 0.6719, 0.6689, 0.0132], ["N", 0.8301, 0.9995, 0.0151], ["N", 0.6665, 0.1665, 0.0129], ["N", 0.8344, 0.5012, 0.0131], ["N", 0.0009, 0.8326, 0.014], ["N", 0.998, 0.3345, 0.0141], ["Ga", 0.1662, 0.6669, 0.0549], ["Ga", 0.3338, 0.0001, 0.0556], ["Ga", 0.1674, 0.1671, 0.0557], ["Ga", 0.3327, 0.4994, 0.0558], ["Ga", 0.4986, 0.8326, 0.0552], ["Ga", 0.5007, 0.333, 0.0561], ["Ga", 0.6685, 0.6675, 0.0554], ["Ga", 0.8325, 0.0002, 0.0563], ["Ga", 0.6667, 0.1669, 0.0552], ["Ga", 0.8338, 0.5005, 0.0552], ["Ga", 0.9999, 0.8324, 0.0557], ["Ga", 0.9994, 0.3337, 0.0556], ["N", 0.0, 0.5, 0.0695], ["N", 0.1667, 0.8333, 0.0695], ["N", 0.0, 0.0, 0.0695], ["N", 0.1667, 0.3333, 0.0695], ["N", 0.3333, 0.6667, 0.0695], ["N", 0.3333, 0.1667, 0.0695], ["N", 0.5, 0.5, 0.0695], ["N", 0.6667, 0.8333, 0.0695], ["N", 0.5, 0.0, 0.0695], ["N", 0.6667, 0.3333, 0.0695], ["N", 0.8333, 0.6667, 0.0695], ["N", 0.8333, 0.1667, 0.0695], ["Ga", 0.0, 0.5, 0.1115], ["Ga", 0.1667, 0.8333, 0.1115], ["Ga", 0.0, 0.0, 0.1115], ["Ga", 0.1667, 0.3333, 0.1115], ["Ga", 0.3333, 0.6667, 0.1115], ["Ga", 0.3333, 0.1667, 0.1115], ["Ga", 0.5, 0.5, 0.1115], ["Ga", 0.6667, 0.8333, 0.1115], ["Ga", 0.5, 0.0, 0.1115], ["Ga", 0.6667, 0.3333, 0.1115], ["Ga", 0.8333, 0.6667, 0.1115], ["Ga", 0.8333, 0.1667, 0.1115], ["N", 0.1667, 0.6667, 0.1252], ["N", 0.3333, 1.0, 0.1252], ["N", 0.1667, 0.1667, 0.1252], ["N", 0.3333, 0.5, 0.1252], ["N", 0.5, 0.8333, 0.1252], ["N", 0.5, 0.3333, 0.1252], ["N", 0.6667, 0.6667, 0.1252], ["N", 0.8333, 1.0, 0.1252], ["N", 0.6667, 0.1667, 0.1252], ["N", 0.8333, 0.5, 0.1252], ["N", 0.0, 0.8333, 0.1252], ["N", 1.0, 0.3333, 0.1252], ["Ga", 0.1667, 0.6667, 0.1672], ["Ga", 0.3333, 1.0, 0.1672], ["Ga", 0.1667, 0.1667, 0.1672], ["Ga", 0.3333, 0.5, 0.1672], ["Ga", 0.5, 0.8333, 0.1672], ["Ga", 0.5, 0.3333, 0.1672], ["Ga", 0.6667, 0.6667, 0.1672], ["Ga", 0.8333, 1.0, 0.1672], ["Ga", 0.6667, 0.1667, 0.1672], ["Ga", 0.8333, 0.5, 0.1672], ["Ga", 0.0, 0.8333, 0.1672], ["Ga", 1.0, 0.3333, 0.1672], ["N", 0.0, 0.5, 0.181], ["N", 0.1667, 0.8333, 0.181], ["N", 0.0, 0.0, 0.181], ["N", 0.1667, 0.3333, 0.181], ["N", 0.3333, 0.6667, 0.181], ["N", 0.3333, 0.1667, 0.181], ["N", 0.5, 0.5, 0.181], ["N", 0.6667, 0.8333, 0.181], ["N", 0.5, 0.0, 0.181], ["N", 0.6667, 0.3333, 0.181], ["N", 0.8333, 0.6667, 0.181], ["N", 0.8333, 0.1667, 0.181], ["Ga", 0.0, 0.5, 0.223], ["Ga", 0.1667, 0.8333, 0.223], ["Ga", 0.0, 0.0, 0.223], ["Ga", 0.1667, 0.3333, 0.223], ["Ga", 0.3333, 0.6667, 0.223], ["Ga", 0.3333, 0.1667, 0.223], ["Ga", 0.5, 0.5, 0.223], ["Ga", 0.6667, 0.8333, 0.223], ["Ga", 0.5, 0.0, 0.223], ["Ga", 0.6667, 0.3333, 0.223], ["Ga", 0.8333, 0.6667, 0.223], ["Ga", 0.8333, 0.1667, 0.223], ["N", 0.1667, 0.6667, 0.2367], ["N", 0.3333, 1.0, 0.2367], ["N", 0.1667, 0.1667, 0.2367], ["N", 0.3333, 0.5, 0.2367], ["N", 0.5, 0.8333, 0.2367], ["N", 0.5, 0.3333, 0.2367], ["N", 0.6667, 0.6667, 0.2367], ["N", 0.8333, 1.0, 0.2367], ["N", 0.6667, 0.1667, 0.2367], ["N", 0.8333, 0.5, 0.2367], ["N", 0.0, 0.8333, 0.2367], ["N", 1.0, 0.3333, 0.2367], ["H", 0.3333, 1.0, 0.2586], ["H", 0.1667, 0.1667, 0.2586], ["H", 0.3333, 0.5, 0.2586], ["H", 0.5, 0.8333, 0.2586], ["H", 0.6667, 0.6667, 0.2586], ["H", 0.6667, 0.1667, 0.2586], ["H", 0.8333, 0.5, 0.2586], ["H", 0.0, 0.8333, 0.2586], ["H", 1.0, 0.3333, 0.2586], ["O", 0.5681, 0.9338, 0.8454], ["Ti", 0.8471, 0.5301, 0.667], ["O", 0.1237, 0.0252, 0.7942], ["Ti", 0.234, 0.2931, 0.8892], ["O", 0.2977, 0.7192, 0.8493], ["O", 0.6507, 0.795, 0.6401], ["O", 0.4979, 0.3216, 0.8113], ["O", 0.5191, 0.5598, 0.8333], ["O", 0.9964, 0.7087, 0.6882], ["O", 0.8249, 0.1358, 0.9608], ["O", 0.369, 0.2073, 0.6419], ["O", 0.885, 0.679, 0.9584], ["O", 0.9193, 0.0798, 0.8145], ["O", 0.8209, 0.0278, 0.9158], ["Ti", 0.5361, 0.228, 0.873], ["O", 0.3734, 0.1826, 0.961], ["O", 0.7236, 0.9906, 0.7694], ["Ti", 0.0083, 0.8523, 0.6635], ["O", 0.6682, 0.5622, 0.6783], ["Ba", 0.6231, 0.1572, 0.6785], ["O", 0.965, 0.9748, 0.9635], ["O", 0.0404, 0.9018, 0.7352], ["O", 0.2608, 0.4284, 0.8636], ["O", 0.0143, 0.4656, 0.8564], ["O", 0.815, 0.1294, 0.7109], ["Ti", 0.6516, 0.3005, 0.8114], ["Ti", 0.6598, 0.9669, 0.7317], ["O", 0.8112, 0.4094, 0.6939], ["O", 0.6279, 0.1608, 0.7849], ["Ti", 0.0884, 0.8842, 0.8218], ["O", 0.8773, 0.7062, 0.6396], ["O", 0.5187, 0.7854, 0.738], ["Ti", 0.9329, 0.045, 0.8532], ["O", 0.3603, 0.3616, 0.9176], ["O", 0.2189, 0.9171, 0.8491], ["O", 0.0173, 0.7174, 0.8062], ["Ti", 0.1995, 0.1597, 0.6665], ["O", 0.5128, 0.4881, 0.9639], ["O", 0.5593, 0.9101, 0.9077], ["Ti", 0.8412, 0.3212, 0.8669], ["O", 0.7693, 0.8998, 0.8649], ["O", 0.4656, 0.6347, 0.6872], ["O", 0.8195, 0.1227, 0.6471], ["O", 0.7768, 0.7023, 0.7787], ["O", 0.6615, 0.3758, 0.643], ["O", 0.2824, 0.7836, 0.698], ["Ti", 0.3982, 0.3822, 0.832], ["Ti", 0.1868, 0.0437, 0.756], ["Ba", 0.5552, 0.7289, 0.7908], ["O", 0.9717, 0.8752, 0.8494], ["O", 0.165, 0.8203, 0.6406], ["Ba", 0.7372, 0.6421, 0.8683], ["O", 0.259, 0.9015, 0.7484], ["O", 0.9896, 0.6358, 0.7452], ["O", 0.9566, 0.4979, 0.6426], ["O", 0.1856, 0.5655, 0.9064], ["O", 0.2761, 0.9686, 0.9046], ["O", 0.5047, 0.007, 0.9584], ["Ti", 0.8669, 0.0572, 0.68], ["O", 0.7877, 0.2454, 0.8267], ["Ti", 0.5184, 0.4083, 0.6606], ["O", 0.1879, 0.3368, 0.6411], ["Ti", 0.1946, 0.5558, 0.868], ["Ti", 0.3832, 0.0536, 0.937], ["O", 0.9884, 0.4845, 0.9581], ["Ti", 0.8799, 0.6284, 0.7782], ["O", 0.3538, 0.3458, 0.6827], ["O", 0.9918, 0.7887, 0.9043], ["O", 0.2731, 0.591, 0.9622], ["O", 0.8849, 0.1685, 0.8672], ["O", 0.4766, 0.1085, 0.8445], ["O", 0.1436, 0.1835, 0.7532], ["Ti", 0.1011, 0.786, 0.724], ["Ti", 0.1234, 0.9485, 0.8849], ["O", 0.6437, 0.8374, 0.9616], ["Ti", 0.0197, 0.861, 0.9421], ["Ti", 0.9819, 0.1286, 0.9363], ["Ti", 0.4407, 0.029, 0.7642], ["O", 0.2585, 0.5773, 0.7458], ["O", 0.6951, 0.375, 0.8549], ["Ti", 0.3519, 0.6685, 0.717], ["O", 0.0868, 0.0364, 0.919], ["O", 0.6692, 0.1654, 0.8834], ["Ti", 0.6628, 0.9782, 0.9413], ["O", 0.0526, 0.165, 0.6857], ["O", 0.3831, 0.1519, 0.7616], ["O", 0.9613, 0.2628, 0.7781], ["O", 0.4973, 0.2037, 0.9147], ["O", 0.0632, 0.018, 0.6385], ["O", 0.8604, 0.414, 0.9049], ["O", 0.3053, 0.6482, 0.6409], ["Ti", 0.51, 0.3745, 0.9374], ["O", 0.5463, 0.0433, 0.7314], ["O", 0.7763, 0.4493, 0.7915], ["Ti", 0.1364, 0.4675, 0.9407], ["Ti", 0.2983, 0.7979, 0.6584], ["Ti", 0.6765, 0.9983, 0.8781], ["Ti", 0.3021, 0.4866, 0.6654], ["Ti", 0.3933, 0.9081, 0.8368], ["O", 0.6696, 0.8986, 0.6932], ["Ti", 0.088, 0.1964, 0.7894], ["O", 0.4037, 0.2951, 0.8669], ["O", 0.8682, 0.8768, 0.6796], ["O", 0.4757, 0.5079, 0.6374], ["Ti", 0.6565, 0.7396, 0.6746], ["O", 0.4534, 0.9476, 0.6434], ["O", 0.1213, 0.1165, 0.8681], ["Ba", 0.0001, 0.3894, 0.7275], ["O", 0.1119, 0.2999, 0.962], ["O", 0.2022, 0.5063, 0.6915], ["O", 0.6816, 0.3572, 0.9598], ["O", 0.0826, 0.2812, 0.9109], ["Ti", 0.819, 0.4833, 0.9354], ["O", 0.2325, 0.3224, 0.8085], ["O", 0.181, 0.8891, 0.9599], ["Ti", 0.7985, 0.1462, 0.7951], ["O", 0.1782, 0.0043, 0.6837], ["O", 0.6747, 0.4971, 0.9168], ["O", 0.392, 0.9119, 0.7984]]}, "definitions": "The barrier for holes is the channel's valence edge less the insulator's, and that for electrons is the insulator's conduction edge less the channel's. By our own rule, the glass's valence edge passes over one filled level for every 20 anions, which in oxides usually puts it 0.2 to 0.7 eV under the highest, and with nitrogen can put it further. Its conduction edge passes over up to as many empty levels that are spread over fewer than ten atoms.", "run_times": ["r²SCAN and HSE06 on the channel's crystal (4 atoms): 11 s on 16 vCPUs (Intel Xeon).", "melt, quench and vibrations of the glass with PET-MAD, 6 runs (104 atoms): 727 to 1,885 s each on 4 vCPUs (AMD EPYC, Intel Xeon).", "r²SCAN relaxation of the glass in the DFT code, 6 runs (104 atoms): 134 to 564 s each on 16 vCPUs (AMD EPYC, Intel Xeon).", "levels of the glass in the DFT code, once with HSE06 and twice with dielectric-dependent PBE0, 6 runs (104 atoms): 383 to 716 s each on 16 vCPUs (AMD EPYC, Intel Xeon).", "melt and quench of the insulator on the channel with PET-MAD, 10 runs (287 atoms): 811 to 1,988 s each on 16 vCPUs (AMD EPYC, Intel Xeon).", "r²SCAN relaxation of the stack in the DFT code, 10 runs (377 atoms): 428 to 2,160 s each on 16 vCPUs (AMD EPYC, Intel Xeon)."]}